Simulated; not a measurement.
{"material": "Cd(0001) on AlN(10−10) (wurtzite structure)", "family": "metal films on covalent crystals", "design": {"metal": "Cd(0001)", "substrate": "AlN(10-10)"}, "interface": "Cd(0001) on AlN(10−10) (wurtzite structure)", "metal_structure": "hcp", "model": "A clean film on a clean face, at 0 K. It is strained to a common cell with at least six of its atoms to a layer, and never to a smaller one or a multiple of that, even where the two lattices match, so it usually meets the face at many different sites. The work of adhesion is the work to part them, or twice the metal's surface energy if that is less. The contact angle follows from it by the Young–Dupré equation.", "method": "r²SCAN+rVV10 with PAW at 450 eV, in the DFT code. The learned potential PET-MAD searched for the face's reconstruction and the film's placing, and DFT relaxed the lowest that it found, with the ceramic's lower half held and the film's outer layers rigid. There is no dipole correction. Each material's crystal and surface energy, and an insulator's band edges, were calculated once beforehand, and aren't among this design's timed runs.", "check_against_measurements": {"summary": "This method failed its check. The work of adhesion was compared with published wetting, mostly read at second hand. Nearly all is of liquid drops, whose works were divided by 0.78, the median ratio of the liquids' measured tensions to the calculated surface energies. On 27 pairs, changes were 0.65 J/m² off, where 0.45 was allowed and predicting none gives 0.61, and the values were 0.7 J/m² too high on average, perhaps because the measured faces were oxidised. Changes of metal on one crystal were 0.44 off, against 0.70, and changes of crystal 0.92, against 0.36. The angle was not scored, and the height and the barrier are unchecked. Only six of the listed crystals were compared, and no film of Sb, Bi or a compound.", "properties": {}}, "caution": "Some of these results are doubtful; see the notes after them.", "work_of_adhesion_J_per_m2": 0.92, "work_to_part_J_per_m2": 1.2, "work_to_part_before_sides_relax_J_per_m2": 1.68, "work_to_part_by_PET_MAD_J_per_m2": 0.87, "given_back_as_sides_relax_J_per_m2": {"film": 0.21, "ceramic": 0.26}, "contact_angle_degrees": 0, "metal_surface_energy_J_per_m2": 0.46, "ceramic_surface_energy_mean_of_both_faces_J_per_m2": 2.61, "first_layer_above_highest_ceramic_atom_angstrom": 2.51, "first_layer_to_nearest_ceramic_atom": {"Cd–Al": {"least_angstrom": 3.12, "mean_angstrom": 3.16, "film_atoms": 10, "film_atoms_near_the_least": 10, "near_means_within_angstrom": 0.35}, "Cd–N": {"least_angstrom": 2.29, "mean_angstrom": 2.97, "film_atoms": 10, "film_atoms_near_the_least": 5, "near_means_within_angstrom": 0.35}}, "in_the_top_angstrom_of_a_cell_of_the_bare_face": "2 N and 2 Al", "area_angstrom2": 77.1, "film_principal_strains": [0.0268, -0.0157], "angle_as_laid_between_film_shortest_in_plane_bond_and_face_shortest_repeat_degrees": 19.6, "k_mesh": [4, 3, 1], "electron_barrier_with_HSE06_edges_eV": 2.75, "ceramic_HSE06_gap_on_its_mesh_eV": 5.63, "barrier_range_over_the_middle_atoms_eV": 0.43, "barrier_definition": "The bulk's HSE06 conduction edge, lined up on the electrostatic potential at the slab's middle atoms, less the slab's r²SCAN+rVV10 Fermi level. The range is the span of those atoms' line-ups. That span is between single sites of a thin, relaxed slab, and isn't the mean's error. In 173 test designs the innermost atoms alone moved the mean by at most about 0.25 eV.", "bulk_HSE06_and_r2SCAN_edges_seconds_on_16_CPUs": 20, "structure_relaxed_by_PET_MAD": {"cell_angstrom": [[-6.206, 4.973, 0.0], [-3.103, -9.945, 0.0], [0.0, 0.0, 30.979]], "elements": ["Al", "Al", "Al", "Al", "Al", "N", "N", "N", "N", "N", "Al", "Al", "Al", "Al", "Al", "N", "N", "N", "N", "N", "Al", "Al", "Al", "Al", "Al", "N", "N", "N", "N", "N", "Al", "Al", "Al", "Al", "Al", "N", "N", "N", "N", "N", "Al", "Al", "Al", "Al", "Al", "N", "N", "N", "N", "N", "Al", "Al", "Al", "Al", "Al", "N", "N", "N", "N", "N", "Al", "Al", "Al", "Al", "Al", "N", "N", "N", "N", "N", "Al", "Al", "Al", "Al", "Al", "N", "N", "N", "N", "N", "Cd", "Cd", "Cd", "Cd", "Cd", "Cd", "Cd", "Cd", "Cd", "Cd", "Cd", "Cd", "Cd", "Cd", "Cd", "Cd", "Cd", "Cd", "Cd", "Cd", "Cd", "Cd", "Cd", "Cd", "Cd", "Cd", "Cd", "Cd", "Cd", "Cd", "Cd", "Cd", "Cd", "Cd", "Cd", "Cd", "Cd", "Cd", "Cd", "Cd"], "positions_angstrom": [[-6.206, 0.126, 5.695], [-3.103, -9.819, 5.695], [-3.103, 0.126, 5.695], [-6.206, -4.846, 5.695], [-3.103, -4.846, 5.695], [-6.206, -3.097, 5.5], [-6.206, 1.876, 5.5], [-3.103, -3.097, 5.5], [-3.103, 1.876, 5.5], [-3.103, -8.07, 5.5], [-4.654, -2.513, 6.265], [-4.654, 2.459, 6.265], [-1.551, -2.513, 6.265], [-4.654, -7.486, 6.265], [-7.757, -2.513, 6.265], [-4.654, -0.614, 6.333], [-7.757, -5.587, 6.333], [-1.551, -0.614, 6.333], [-4.654, -5.587, 6.333], [-7.757, -0.614, 6.333], [-4.654, 0.015, 8.169], [-7.757, -4.957, 8.169], [-1.551, 0.015, 8.169], [-4.654, -4.957, 8.169], [-1.551, -4.957, 8.169], [-4.654, -3.071, 8.143], [-4.654, 1.901, 8.143], [-1.552, -3.071, 8.143], [-4.654, -8.044, 8.143], [-7.757, -3.071, 8.143], [-6.206, -2.49, 9.022], [-6.206, 2.483, 9.022], [-3.103, -2.49, 9.022], [-3.103, 2.483, 9.022], [-3.103, -7.462, 9.022], [-6.206, -0.592, 9.022], [-6.206, 4.38, 9.022], [-3.103, -0.592, 9.022], [-6.206, -5.565, 9.022], [-3.103, -5.565, 9.022], [-6.207, 0.002, 10.821], [-6.207, 4.975, 10.82], [-3.104, 0.003, 10.82], [-6.206, -4.97, 10.821], [-3.104, -4.97, 10.821], [-6.206, -3.072, 10.84], [-6.206, 1.899, 10.839], [-3.103, -3.073, 10.838], [-3.104, 1.9, 10.838], [-3.104, -8.046, 10.839], [-4.653, -2.474, 11.7], [-4.654, 2.5, 11.7], [-1.551, -2.474, 11.701], [-4.656, -7.445, 11.7], [-7.758, -2.473, 11.7], [-4.655, -0.584, 11.714], [-7.757, -5.556, 11.714], [-1.552, -0.584, 11.713], [-4.654, -5.556, 11.717], [-7.759, -0.584, 11.717], [-4.658, -0.005, 13.515], [-7.761, -4.979, 13.515], [-1.552, -0.003, 13.512], [-4.655, -4.98, 13.522], [-7.758, -0.008, 13.52], [-4.65, -3.089, 13.541], [-4.655, 1.887, 13.539], [-1.552, -3.088, 13.541], [-4.659, -8.057, 13.538], [-7.76, -3.087, 13.542], [-6.204, -2.43, 14.322], [-6.208, 2.548, 14.33], [-3.101, -2.431, 14.336], [-6.209, -7.4, 14.339], [-3.108, -7.402, 14.327], [-6.206, -0.604, 14.335], [-6.209, 4.377, 14.335], [-3.103, -0.599, 14.328], [-6.209, -5.568, 14.34], [-3.105, -5.575, 14.345], [-9.254, -0.217, 16.602], [-6.206, -0.255, 16.611], [-10.756, 2.25, 17.211], [-7.746, -2.712, 17.293], [-6.264, -5.123, 16.578], [-12.406, -5.172, 16.558], [-9.301, -5.111, 16.594], [-10.944, -2.723, 17.194], [-10.808, -7.714, 17.208], [-7.797, -7.714, 17.172], [-10.994, -0.241, 19.236], [-8.255, -1.158, 19.873], [-5.475, -2.156, 20.001], [-10.374, -3.216, 20.075], [-7.551, -4.235, 19.924], [-12.592, -5.162, 19.612], [-9.781, -6.134, 19.639], [-6.955, -7.141, 20.017], [-8.907, 1.774, 20.018], [-9.173, -9.122, 19.745], [-9.43, 0.124, 22.693], [-6.638, -0.871, 22.693], [-10.051, 3.107, 22.693], [-8.81, -2.86, 22.693], [-6.017, -3.854, 22.693], [-10.982, -4.849, 22.693], [-8.189, -5.843, 22.693], [-11.602, -1.865, 22.693], [-10.361, -7.832, 22.693], [-7.568, -8.827, 22.693], [-11.085, -0.208, 25.479], [-8.292, -1.202, 25.479], [-5.5, -2.197, 25.479], [-10.465, -3.191, 25.479], [-7.672, -4.186, 25.479], [-12.637, -5.18, 25.479], [-9.844, -6.175, 25.479], [-7.051, -7.17, 25.479], [-8.913, 1.781, 25.479], [-9.223, -9.158, 25.479]]}, "structure_relaxed_by_DFT": {"cell_angstrom": [[-6.206, 4.973, 0.0], [-3.103, -9.945, 0.0], [0.0, 0.0, 30.979]], "elements": ["Al", "Al", "Al", "Al", "Al", "N", "N", "N", "N", "N", "Al", "Al", "Al", "Al", "Al", "N", "N", "N", "N", "N", "Al", "Al", "Al", "Al", "Al", "N", "N", "N", "N", "N", "Al", "Al", "Al", "Al", "Al", "N", "N", "N", "N", "N", "Al", "Al", "Al", "Al", "Al", "N", "N", "N", "N", "N", "Al", "Al", "Al", "Al", "Al", "N", "N", "N", "N", "N", "Al", "Al", "Al", "Al", "Al", "N", "N", "N", "N", "N", "Al", "Al", "Al", "Al", "Al", "N", "N", "N", "N", "N", "Cd", "Cd", "Cd", "Cd", "Cd", "Cd", "Cd", "Cd", "Cd", "Cd", "Cd", "Cd", "Cd", "Cd", "Cd", "Cd", "Cd", "Cd", "Cd", "Cd", "Cd", "Cd", "Cd", "Cd", "Cd", "Cd", "Cd", "Cd", "Cd", "Cd", "Cd", "Cd", "Cd", "Cd", "Cd", "Cd", "Cd", "Cd", "Cd", "Cd"], "positions_angstrom": [[-6.206, 0.126, 5.695], [-3.103, -9.819, 5.695], [-3.103, 0.126, 5.695], [-6.206, -4.846, 5.695], [-3.103, -4.846, 5.695], [-6.206, -3.097, 5.5], [-6.206, 1.876, 5.5], [-3.103, -3.097, 5.5], [-3.103, 1.876, 5.5], [-3.103, -8.07, 5.5], [-4.654, -2.513, 6.265], [-4.654, 2.459, 6.265], [-1.551, -2.513, 6.265], [-4.654, -7.486, 6.265], [-7.757, -2.513, 6.265], [-4.654, -0.614, 6.333], [-7.757, -5.587, 6.333], [-1.551, -0.614, 6.333], [-4.654, -5.587, 6.333], [-7.757, -0.614, 6.333], [-4.654, 0.015, 8.169], [-7.757, -4.957, 8.169], [-1.551, 0.015, 8.169], [-4.654, -4.957, 8.169], [-1.551, -4.957, 8.169], [-4.654, -3.071, 8.143], [-4.654, 1.901, 8.143], [-1.552, -3.071, 8.143], [-4.654, -8.044, 8.143], [-7.757, -3.071, 8.143], [-6.206, -2.49, 9.022], [-6.206, 2.483, 9.022], [-3.103, -2.49, 9.022], [-3.103, 2.483, 9.022], [-3.103, -7.462, 9.022], [-6.206, -0.592, 9.022], [-6.206, 4.38, 9.022], [-3.103, -0.592, 9.022], [-6.206, -5.565, 9.022], [-3.103, -5.565, 9.022], [-6.21, 0.0, 10.827], [-6.209, 4.973, 10.825], [-3.107, 0.0, 10.826], [-6.208, -4.972, 10.826], [-3.105, -4.972, 10.828], [-6.209, -3.073, 10.835], [-6.209, 1.899, 10.833], [-3.105, -3.074, 10.834], [-3.108, 1.899, 10.833], [-3.106, -8.046, 10.835], [-4.656, -2.478, 11.714], [-4.659, 2.493, 11.716], [-1.554, -2.48, 11.717], [-4.66, -7.451, 11.714], [-7.761, -2.478, 11.716], [-4.659, -0.586, 11.703], [-7.76, -5.56, 11.701], [-1.555, -0.588, 11.699], [-4.657, -5.56, 11.703], [-7.761, -0.586, 11.707], [-4.665, -0.014, 13.525], [-7.767, -4.986, 13.519], [-1.558, -0.012, 13.516], [-4.659, -4.989, 13.524], [-7.76, -0.018, 13.532], [-4.656, -3.096, 13.534], [-4.664, 1.883, 13.538], [-1.553, -3.094, 13.54], [-4.667, -8.062, 13.535], [-7.764, -3.091, 13.54], [-6.206, -2.446, 14.346], [-6.212, 2.54, 14.363], [-3.105, -2.444, 14.351], [-6.219, -7.411, 14.359], [-3.115, -7.417, 14.349], [-6.211, -0.625, 14.325], [-6.214, 4.367, 14.317], [-3.108, -0.62, 14.306], [-6.214, -5.584, 14.317], [-3.111, -5.593, 14.326], [-9.274, -0.256, 16.606], [-6.214, -0.314, 16.631], [-10.76, 2.214, 17.14], [-7.823, -2.74, 17.233], [-6.284, -5.117, 16.562], [-12.426, -5.209, 16.56], [-9.348, -5.12, 16.596], [-11.058, -2.705, 17.154], [-10.791, -7.719, 17.139], [-7.857, -7.745, 17.116], [-10.993, -0.227, 19.207], [-8.255, -1.161, 19.798], [-5.494, -2.15, 19.898], [-10.342, -3.241, 19.959], [-7.555, -4.244, 19.836], [-12.575, -5.166, 19.66], [-9.76, -6.176, 19.627], [-6.914, -7.15, 19.879], [-8.917, 1.785, 19.874], [-9.168, -9.122, 19.699], [-9.408, 0.117, 22.517], [-6.615, -0.877, 22.517], [-10.028, 3.101, 22.517], [-8.787, -2.866, 22.517], [-5.994, -3.861, 22.517], [-10.959, -4.855, 22.517], [-8.166, -5.85, 22.517], [-11.58, -1.872, 22.517], [-10.338, -7.839, 22.517], [-7.546, -8.834, 22.517], [-11.062, -0.214, 25.302], [-8.27, -1.209, 25.302], [-5.477, -2.203, 25.302], [-10.442, -3.198, 25.302], [-7.649, -4.192, 25.302], [-12.614, -5.187, 25.302], [-9.821, -6.181, 25.302], [-7.028, -7.176, 25.302], [-8.89, 1.775, 25.302], [-9.201, -9.165, 25.302]]}, "work_of_adhesion_is_capped": "The calculated work to part is larger than the metal's own work of cohesion, so the work of adhesion is the latter. The work to part is the interface's, and a margin of under about 0.1 J/m² doesn't settle which would break first.", "notes_on_the_results": {"warnings": ["The first layer's atoms have moved sideways against one another by 1.0 Å in rms, so that layer has turned or rearranged under the rest of the film, and the results are for that structure. In PET-MAD this placing takes 0.87 J/m² to part, against a median of 0.87 for all 16.", "Relaxed from where they part, the two sides would give 1.33 J/m². The work to part is less, since a side lies lower when it's relaxed as it was first made."]}, "run_times": ["search of a film's placings with PET-MAD (120 atoms): 66 s on 16 vCPUs (Intel Xeon).", "r²SCAN+rVV10 relaxation of a slab, 5 runs (40 to 120 atoms): 99 to 486 s each on 16 vCPUs (Intel Xeon).", "r²SCAN+rVV10 levels of a slab (120 atoms): 125 s on 16 vCPUs (AMD EPYC)."]}